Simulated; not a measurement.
{"formula": "NaAg2Br3", "space_group": "I4/mmm", "property": "band gap", "method": {"name": "HSE06, without phonons or spin–orbit coupling, but for the values that name the coupling", "program": "dft", "known_error": "In our tests on 80 compounds of Cu or Ag, HSE06 missed the measured gap by 0.35 eV on average, and was usually too narrow."}, "notes": ["HSE06's band edges were sought on its k-mesh, at points where the ground state's bands lie at or near their edges, and where its own levels pointed to a narrower gap. So a place that symmetry doesn't fix is usually taken from those bands, and is only rough.", "Coordinates of k are in the reciprocal axes of the conventional cell."], "values": {"band_gap_eV": 2.44, "gap_type": "indirect", "valence_top_at": "near k = (0.52, 0, 0)", "conduction_bottom_at": "Γ", "least_direct_gap_eV": 4.08, "least_direct_gap_at": "Γ", "band_gap_with_spin_orbit_eV": 2.42}, "structure": {"cell": {"a": 4.085, "c": 17.342}, "sites": [["Na", "2a", 0, 0, 0], ["Ag", "4e", 0, 0, 0.3341], ["Br", "2b", 0, 0, 0.5], ["Br", "4e", 0, 0, 0.169]], "relaxed_in": "r²SCAN+rVV10", "starting_structure": "a calculated one from the Alexandria database"}, "ground_state": {"method": "r²SCAN+rVV10", "program": "dft", "energy_above_hull_meV_per_atom": 7, "band_gap_eV": 1.66, "magnetic_order": "none"}, "notes_on_the_results": {"notes": ["The gap with spin–orbit coupling is HSE06's, less the 0.02 eV that the coupling takes from the gap in r²SCAN on this structure.", "The remaining notes are on the crystal's structure and ground state.", "The crystal's relaxation began in space group Imm2 with 6 atoms in the primitive cell, and ended within 0.03 Å of the higher symmetry of space group I4/mmm."]}, "run_times": {"this_property": ["HSE06 single point with band energies (6 atoms, 64 k-points, bands at 5 k-points): 9 s on 16 vCPUs (AMD EPYC).", "r²SCAN single point, 2 runs (6 atoms): 7 s (64 k-points) and 18 s (243 k-points) on 4 vCPUs (Intel Xeon).", "r²SCAN single point with band energies, 6 runs (6 atoms, 64 k-points): from 8 s (bands at 14 k-points) to 20 s (bands at 94 k-points) on 4 vCPUs (Intel Xeon), summing to 75 s.", "r²SCAN+SOC single point with band energies (6 atoms, 64 k-points, with a search for the band edges over many further k-points): 10 s on 16 vCPUs (Intel Xeon).", "Together these used 12 vCPU-minutes.", "Of these, the runs added for a study of the band edges with spin–orbit coupling (methods run: r²SCAN, r²SCAN+SOC) used 9.3 vCPU-minutes.", "A calculation may also rest on runs that weren't added for it."]}}